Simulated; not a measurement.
{"formula": "MgMnO3", "space_group": "Pnma", "property": "lattice thermal conductivity", "of": {"temperature_K": 300}, "method": {"name": "the phonons' Boltzmann equation with three-phonon, four-phonon and isotope scattering but none by spins, and wave-like tunnelling between branches, on forces from r²SCAN+U", "program": "The DFT code, phono3py 4.13 and FourPhonon 1.3, with our own scripts for the force constants", "known_error": "In our test of r²SCAN near 300 K on 44 crystals that are bonded in three dimensions, it lay typically 13% above single crystals' measured values and 50% above polycrystals', and one in ten was off by a factor of 2. None of those was a metal or a magnet, or held hydrogen."}, "notes": ["The crystal is taken as perfectly ordered, and any mixing of its elements on one kind of site, as in a solid solution, would usually lower the conductivity, and greatly if their masses differ widely.", "The conductivity is a mean over directions, for the perfect lattice as it is at 0 K, whether or not that survives to this temperature.", "The force constants were fitted to the forces in 70 randomly displaced supercells, with Born charges found by perturbation theory with PBEsol+U, on the crystal as relaxed in that, with a U of 3.9 eV on Mn.", "The forces are those of the antiferromagnetic state that was calculated, at 0 K. Heat that the spins carry is left out, and so is their scattering of phonons. That scattering would lower the lattice's part, above all where the spins are disordered. In our test at 300 K, MnF₂, MnO and MnTe, and NiO and Fe₂O₃ with a U, came out at 0.7 to 1.4 times their measured conductivities, but Cr₂O₃ at 3.4 times.", "The strongest bonds set the cubic forces' share, which says little of a loosely held atom.", "The carriers' medians are weighted by the heat that each mode carries, and that of the free path needn't be the product of the other two. These medians follow whichever modes still carry the heat, so more scattering can raise them.", "Branches are counted from the lowest at each wavevector.", "The phonons' mesh has 315 wavevectors, and a listed mode's share of the heat is that of all its equivalent wavevectors together. The modes nearest Γ also stand for the longer waves that the mesh misses, so their shares, and those of the lowest frequencies, depend on the mesh. The four-phonon rates are sampled at random, so the lifetime and share of a mode that is scattered mostly that way can be far off.", "Tunnelling between branches is in the conductivity, and is left out of the shares of the heat and of the medians.", "An element's sites are numbered in the order in which the structure lists them.", "The heat capacity and the diffusivity too are the vibrations' alone.", "Wavevectors q are in the reciprocal axes of the conventional cell.", "The remaining notes are on the crystal's structure and ground state.", "In our tests on oxides, the gap in r²SCAN with a U missed measured ones by 0.5 eV on average, and was about as often too wide as too narrow.", "r²SCAN+U can choose the wrong magnetic order, or give one to a crystal that really has none."], "caution": "The crystal's structure or ground state is in some doubt; see the notes after the results.", "structure": {"cell": {"a": 5.142, "b": 7.192, "c": 4.923}, "sites": [["Mg", "4c", 0.0652, 0.25, 0.4815], ["Mn", "4a", 0, 0, 0], ["O", "4c", 0.4469, 0.25, 0.6253], ["O", "8d", 0.194, 0.5648, 0.6882]], "relaxed_in": "r²SCAN+U (U = 1.7 eV on Mn)", "starting_structure": "a calculated one from the Materials Project"}, "values": {"conductivity_W_per_m_K": 7.2, "conductivity_by_axis_W_per_m_K": {"a": 6.9, "b": 8.1, "c": 6.6}, "isotopically_pure_conductivity_W_per_m_K": 7.3, "conductivity_in_100_nm_grains_W_per_m_K": 5.1, "conductivity_by_axis_within_one_100_nm_grain_W_per_m_K": {"a": 5.2, "b": 5.5, "c": 4.7}, "frequency_below_which_heat_is_carried_in_100_nm_grains_cm-1": {"50%": 120, "90%": 377}, "percent_of_heat_by_the_lowest_three_branches_in_100_nm_grains": 56, "lattice_thermal_diffusivity_mm2_per_s": 2.2, "isochoric_heat_capacity_MJ_per_m3_K": 3.3, "heat_carriers": {"median_free_path_nm": 33, "median_speed_km_per_s": 4.6, "median_lifetime_ps": 6.1, "percent_of_heat_capacity_that_carries_half_the_heat": 0.52}, "frequency_below_which_heat_is_carried_cm-1": {"50%": 91, "90%": 332}, "percent_of_heat_by_frequency_cm-1": {"0 to 50": 16, "50 to 100": 37, "100 to 150": 19, "150 to 200": 6, "200 to 250": 5, "250 to 300": 4, "300 to 350": 4, "350 to 400": 3, "400 to 450": 2, "over 450": 4}, "percent_of_heat_by_branch": {"1": 26, "2": 24, "3": 19, "4": 3, "5": 3, "6": 1, "7 to 60": 24}, "modes_that_carry_the_most_heat": [{"branch": 1, "at": "q = (0, 1/5, 0)", "equivalent_wavevectors": 2, "frequency_cm-1": 45, "speed_km_per_s": 4.8, "lifetime_ps": 66, "percent_of_heat": 6.8}, {"branch": 3, "at": "q = (1/7, 0, 0)", "equivalent_wavevectors": 2, "frequency_cm-1": 90, "speed_km_per_s": 9.5, "lifetime_ps": 13, "percent_of_heat": 5.3}, {"branch": 3, "at": "q = (0, 1/5, 0)", "equivalent_wavevectors": 2, "frequency_cm-1": 82, "speed_km_per_s": 8.5, "lifetime_ps": 15, "percent_of_heat": 4.9}, {"branch": 1, "at": "q = (0, 0, 1/9)", "equivalent_wavevectors": 2, "frequency_cm-1": 36, "speed_km_per_s": 4.6, "lifetime_ps": 65, "percent_of_heat": 4.6}, {"branch": 3, "at": "q = (0, 1/5, 1/9)", "equivalent_wavevectors": 4, "frequency_cm-1": 101, "speed_km_per_s": 7.9, "lifetime_ps": 6.1, "percent_of_heat": 2.7}, {"branch": 3, "at": "q = (0, 0, 1/9)", "equivalent_wavevectors": 2, "frequency_cm-1": 67, "speed_km_per_s": 8.7, "lifetime_ps": 10, "percent_of_heat": 2.5}, {"branch": 2, "at": "q = (1/7, 0, 1/9)", "equivalent_wavevectors": 4, "frequency_cm-1": 61, "speed_km_per_s": 5.0, "lifetime_ps": 14, "percent_of_heat": 2.5}, {"branch": 2, "at": "q = (0, 0, 1/9)", "equivalent_wavevectors": 2, "frequency_cm-1": 43, "speed_km_per_s": 5.5, "lifetime_ps": 24, "percent_of_heat": 2.4}], "heat_capacity_weighted_anharmonic_linewidth_percent_of_frequency": 2.2, "cubic_forces_at_classical_thermal_displacements_percent_of_harmonic": 13, "four_phonon_percent_of_heat_carrying_phonons_scattering": 17, "tunnelling_percent_of_conductivity": 11}, "ground_state": {"method": "r²SCAN+U", "program": "dft", "energy_above_hull_meV_per_atom": 71, "magnetic_order": "antiferromagnetic"}, "notes_on_the_results": {"notes": ["The conductivity would be 24% higher without four-phonon scattering, and unchanged in the relaxation-time approximation.", "Our own correction for the longest sound waves, which phono3py's mesh samples poorly, gives 17% of the conductivity.", "The grains' walls are taken to scatter every phonon. The conductivity in grains includes 0.76 W/(m K) of tunnelling, which was calculated again with the walls' scattering added to the modes' widths. The values by axis within one grain include tunnelling.", "Tunnelling isn't calculated again for the mean values without four-phonon scattering and with one isotope of each element, but is held at 0.76 W/(m K).", "By the fitted force constants, the lowest optical mode at Γ is 89 cm⁻¹, with 61% of its kinetic energy on O (60% on O2), 26% on Mg and 12% on Mn; and the lowest mode of the waves that double the cell, at q = (0, 1/2, 0), is 104 cm⁻¹, moving the atoms mostly along a, with 43% of its kinetic energy on O (34% on O2), 42% on Mn and 16% on Mg. A mode can be low because its atoms are heavy, so these shares needn't show which atom is held most loosely.", "A separate calculation of its harmonic spectrum, by frozen waves, found no imaginary mode at its own wavevectors.", "The remaining notes are on the crystal's structure and ground state.", "The crystal lies 71 meV per atom above another structure of this formula, one from the Materials Project in space group R-3."]}, "run_times": {"this_property": ["Drawing of randomly displaced supercells: 2 s on 4 vCPUs (AMD EPYC).", "r²SCAN+U single point, 74 runs (spin-polarised): from 21 s (60 atoms, 12 k-points) to 2.1 min (100 atoms, 18 k-points) on 16 vCPUs, summing to 60 min.", "PBEsol+U single point (20 atoms, 72 k-points, spin-polarised): 20 s on 4 vCPUs (Intel Xeon).", "PBEsol+U single point (20 atoms, 216 k-points, spin-polarised): 37 s on 16 vCPUs (Intel Xeon).", "PBEsol+U relaxation (20 atoms, 72 k-points, spin-polarised, 5 steps): 22 s on 16 vCPUs (Intel Xeon).", "PBEsol+U single point with band energies, 4 runs (20 atoms, 216 k-points, spin-polarised): from 18 s (bands at 30 k-points) to 45 s (bands at 20 k-points) on 16 vCPUs (Intel Xeon), summing to 2.0 min.", "PBEsol+U DFPT permittivity and Born charges with their ground state (20 atoms, 144 k-points, further k-points of its own for the field's response, spin-polarised): 1.7 min on 16 vCPUs (Intel Xeon).", "phono3py and FourPhonon, phonon Boltzmann transport with three-phonon scattering and randomly sampled four-phonon processes, after a fit of force constants to given forces (20 atoms, 315 three-phonon q-points): 5.0 min on 16 vCPUs (AMD EPYC).", "Together these used 19 vCPU-hours."]}}